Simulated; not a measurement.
{"formula": "Sc2O2S", "space_group": "P6_3/mmc", "property": "relaxed structure and formation energy", "method": {"name": "r²SCAN", "program": "dft", "known_error": "On oxides and halides in our tests, it missed measured formation enthalpies by 0.07 eV per atom and volumes by 1% on average. Its competing phases and elements may have used any of our builds. Put on one zero, their energies agreed within 0.13 meV per atom in nine of ten, but about one magnetic run in fifty ended in another state."}, "notes": ["A learned potential took the relaxation's first steps, and DFT finished it. No distortion of lower symmetry was looked for, except any that an order of spins or orbitals brings, so the crystal may be unstable against one.", "The hull is built from a list of measured and predicted phases of these elements, in the same method. Most of those were relaxed by a learned potential and then loosely by DFT, which in a few left the potential's cell as it was.", "In our tests the cohesive energies of 22 transition metals missed by 0.4 eV per atom on average, and a compound carries its elements' errors in proportion.", "The formation energy is relative to hcp Sc (ferromagnetic in r²SCAN, unlike the real metal; the moments lower that metal by about 40 meV per Sc atom), O₂ molecules and orthorhombic S₈.", "The gap in r²SCAN is typically 20 to 30% too narrow, by our tests."], "structure": {"cell": {"a": 3.528, "c": 12.543}, "sites": [["Sc", "4f", "1/3", "2/3", 0.1065], ["O", "4f", "1/3", "2/3", 0.5652], ["S", "2b", 0, 0, 0.25]], "relaxed_in": "r²SCAN", "before_relaxation": {"source": "a measured one from the Crystallography Open Database", "space_group": "P6_3/mmc", "cell": {"a": 3.52, "c": 12.519}, "sites": [["Sc", "4f", "1/3", "2/3", 0.107], ["O", "4f", "1/3", "2/3", 0.5661], ["S", "2b", 0, 0, 0.25]]}}, "values": {"formation_energy_eV_per_atom": -3.338, "energy_above_hull_meV_per_atom": 0, "cohesive_energy_eV_per_atom": 6.68, "band_gap_eV": 2.36, "gap_is_direct": false, "least_direct_gap_eV": 3.13, "density_g_per_cm3": 3.78, "volume_Å3_per_atom": 13.52, "magnetic_order": "none", "dimensions_of_bonding": 3, "is_polar": false, "nearest_neighbours_Å": {"Sc–O": 2.1, "Sc–S": 2.72}, "neighbours": {"Sc": "4 O (3 at 2.10 and 1 at 2.15 Å) and 3 S at 2.72 Å", "O": "4 Sc (3 at 2.10 and 1 at 2.15 Å)", "S": "6 Sc at 2.72 Å"}, "shortest_distances_of_other_pairs_Å": {"Sc–Sc": 3.36}, "lowest_mixture_of_other_formulas": [{"formula": "Sc2O3", "space_group": "Ia-3", "share_of_atoms": 0.667, "formation_energy_eV_per_atom": -3.857, "structure_is_from": "the Materials Project"}, {"formula": "Sc2S3", "space_group": "Fddd", "share_of_atoms": 0.333, "formation_energy_eV_per_atom": -2.197, "structure_is_from": "the Materials Project"}], "energy_above_that_mixture_meV_per_atom": -34}, "measured": ["Measured at an unlisted temperature: a = 3.520 Å and c = 12.519 Å (Julien-Pouzol et al., Journal of Solid State Chemistry 26, 185, 1978; COD 1537470). The relaxed volume is 0.7% larger. In the measured cell, the relaxed fractional coordinates put every atom within 0.02 Å of its measured place.", "Measured: formation enthalpy -1828 kJ/mol (hexagonal, 298 K).", "Measured: volume 13.43 Å³/atom (diffraction)."], "notes_on_the_results": {"notes": ["Through its 4 O and 3 S, Sc shares a face with 1 Sc, edges with 9 Sc, and corners with 6 Sc.", "Another structure of this formula, one built by analogy with a form of Lu₂O₂S, in space group P-3m1, lies 7 meV per atom above the crystal.", "The relaxed crystal is itself among the listed phases, one from the Materials Project, and the Materials Project or the COD lists a sample in its space group.", "No moments survive from a start with parallel spins.", "The band gap is indirect, from Γ to K. The least direct gap lies at Γ."]}, "run_times": {"relaxation_and_ground_state": ["r²SCAN single point, 2 runs (10 atoms): 7 s (363 k-points) and 10 s (98 k-points, spin-polarised) on 4 vCPUs (AMD EPYC).", "r²SCAN relaxation (10 atoms, 98 k-points, 5 steps): 11 s on 4 vCPUs (AMD EPYC).", "r²SCAN single point with band energies, 2 runs (10 atoms, 98 k-points): 6 s (bands at 6 k-points) and 11 s (bands at 58 k-points) on 4 vCPUs (AMD EPYC).", "Together these used 3.0 vCPU-minutes."]}}